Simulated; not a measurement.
{"formula": "K2S", "space_group": "Fm-3m", "property": "the band gap in LAK, TASK, mTASK or HLE17, semilocal stand-ins for a hybrid", "method": {"name": "a meta-GGA made for gaps, starting from the crystal as relaxed in r²SCAN+rVV10", "program": "VASP 6.6.1", "settings": {"functional": "HLE17"}, "run_in": "HLE17", "in_general": "Each meta-GGA is self-consistent on the ground state's structure and magnetic order, without spin–orbit coupling. In our tests against measured gaps, mean errors for s–p semiconductors and wide-gap insulators were: TASK +0.1 and −0.5 eV, mTASK +0.4 and +0.5, LAK −0.2 and −2.4, HLE17 −0.3 and −1.7, and r²SCAN −0.6 and −2.5. All were low for oxides with empty d shells, and TASK averaged −0.7 in oxides and fluorides. VASP gives the levels, and our own scripts find the band edges. Any check in GPAW calls Libxc through a wrapper of our own for LAK and HLE17, and makes some of its PAW files afresh.", "caveats": ["HLE17's authors scaled its exchange and correlation empirically, partly to match semiconductors' measured band gaps, and this crystal may have been among those used."]}, "structure": {"cell": {"a": 7.358}, "sites": [["K", "8c", 0.25, 0.25, 0.25], ["S", "4a", 0, 0, 0]], "relaxed_in": "r²SCAN+rVV10", "starting_structure": "a measured one from the Crystallography Open Database"}, "values": {"band_gap_in_HLE17_in_eV": 3.69, "excess_of_the_least_direct_gap_over_the_band_gap_in_HLE17_in_eV": 0.15}, "notes_on_the_results": {"notes": ["Band gap in HLE17, by VASP, on the structure that r²SCAN+rVV10 gave: 3.69 eV, indirect, from X to Γ. The least direct gap is 3.83 eV, at Γ.", "Band gap in r²SCAN+rVV10 itself, by our DFT code in the ground state: 2.69 eV, indirect, from X to Γ."]}, "run_times": {"this_calculation": ["VASP, HLE17 ground state and band-edge search (3 atoms, 5×5×5 k-mesh): 36 s on 16 vCPUs (Intel Xeon)."]}}